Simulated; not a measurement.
{"formula": "KSrF4", "space_group": "I4_1/amd", "property": "orbital make-up of the electronic states", "method": {"name": "r²SCAN, with Löwdin's projections of the states", "program": "our DFT code", "known_error": "In our tests on 61 crystals, our DFT code and VASP agreed within 0.05 eV on a centre and 1 point on a share nine times in ten, but another choice of orbitals often changes a share by 10 to 60% of itself, and typically moves a centre by 0.1 eV, or by 0.3 for an early metal's d and 0.7 for a metal's p."}, "notes": ["Our DFT code projects the states on free atoms' orbitals, made orthogonal by Löwdin's method, and our own script averages over energy, so counts and shares are approximate.", "A shell's centre is the mean energy of the middle 80% of its filled states, over all its element's atoms, and its marks are the means around their 10% and 90% points. Its count includes its share of the bonds, so a formally empty shell has one too.", "What a shell has below the lowest energy that is counted, as in the 2s bands of N, O and F, is left out, so its count can be short.", "Energies are from the Fermi level, and states are counted down to −12 eV, or −17 for K 3p. A shell may have gaps between its marks, so its centre is a mean and needn't be a level. Weight in a distant band can pull a mark far out, and the centre too.", "Densities of states are of both spins, and are converged to about 5%, except beside narrow peaks and in dips. Those at the Fermi level are averaged over about 0.1 eV, so beside a steep edge they take in its tail.", "The empty d shell of K isn't projected on, though those of Ca, Sr and Ba are. So the other atoms' figures take in part of that weight, and can read up to about a fifth higher than they would beside one of those three.", "The rest of the states lies in shells that aren't named, such as most elements' outer s, or in no orbital, as between the atoms. Most metals' empty p shells aren't projected on, so their neighbours' counts and shares take in part of that weight.", "The empty d shell of Sr is projected on for the shares, and not for the counts.", "The d shell of Sr is wide enough to take in part of the neighbours' states, so its weight at the Fermi level can be too high.", "The remaining notes are on the crystal's structure and ground state.", "r²SCAN can give a metal moments that are too large, or that the real one lacks, and can choose the wrong order."], "caution": "The crystal's structure or ground state is in some doubt; see the notes after the results.", "values": {"filled_shells": {"K 3p": {"electrons_per_atom": 6.0, "centre_eV": -9.47, "lower_mark_eV": -9.5, "upper_mark_eV": -9.4}, "F 2p": {"electrons_per_atom": 5.6, "centre_eV": -1.57, "lower_mark_eV": -2.4, "upper_mark_eV": -0.9}}, "states_at_the_fermi_level_per_eV_per_atom": 0.22, "mean_states_per_eV_per_atom_in_ranges_from_the_fermi_level": {"−1.5 to 0 eV": 1.18, "−0.3 to 0 eV": 0.23, "0 to 0.3 eV": 0.27, "0 to 1.5 eV": 0.11}, "shares_at_the_fermi_level_percent": {"F 2p": 98, "Sr 4d": 1, "the rest": 1}, "states_at_the_fermi_level_per_eV_per_atom_of_its_element": {"Sr 4d": 0.011, "F 2p": 0.32}}, "structure": {"origin_choice": 2, "cell": {"a": 6.369, "c": 10.152}, "sites": [["K", "4a", 0, 0.75, 0.125], ["Sr", "4b", 0, 0.25, 0.375], ["F", "16f", 0.2732, 0, 0]], "relaxed_in": "r²SCAN", "starting_structure": "a calculated one from the Alexandria database"}, "ground_state": {"method": "r²SCAN", "program": "our DFT code", "energy_above_hull_meV_per_atom": 96, "magnetic_order": "ferromagnetic", "kind_of_order_is_decided_in_this_method": false}, "notes_on_the_results": {"notes": ["Within 1.5 eV of the Fermi level the density of states, per eV and atom and averaged over about 0.1 eV, is highest (3.01) at −1.25 eV. It stays above half of that from −2.12 to −0.93 eV, which reaches beyond those 1.5 eV. Within 1.5 eV of the Fermi level it is lowest (0.000) at the upper end of that range.", "The remaining notes are on the crystal's structure and ground state.", "The magnetic order is undecided, since the lowest states are too close to rank with confidence.", "The crystal's carriers and moments are those of holes in its anions' p bands. A functional without exact exchange spreads such holes too far, and so can a hybrid on the same symmetric structure. A real crystal would probably trap them, on single anions or in bonds between two, and not be a magnetic metal."]}, "run_times": {"this_property": ["Our DFT code, r²SCAN single point with density of states, 2 runs (12 atoms, 7×7×7 k-mesh, 13×13×13 k-mesh for the density of states, spin-polarised): 22 to 25 s each on 16 vCPUs (AMD EPYC).", "Of these, the runs added for the analysis of the shells (methods run: r²SCAN) used 5.9 vCPU-minutes.", "Of these, the runs added for the analysis of the Fermi level (methods run: r²SCAN) used 6.7 vCPU-minutes.", "A calculation may also rest on runs that weren't added for it."]}}